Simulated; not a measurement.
{"formula": "Sr2Zn3Sn", "space_group": "Fmmm", "property": "electric field gradients and quadrupole couplings", "method": {"name": "r²SCAN", "program": "dft", "known_error": "In our tests on 74 crystals, 83 quadrupole couplings of various elements lay typically 10% from the measured ones, and within 25% four times in five, though small ones can be far off."}, "notes": ["The gradients are for atoms at rest. Vzz is the tensor's principal value of largest size. A coupling is the size of eQVzz/h, for the isotope's tabulated quadrupole moment Q (Stone, IAEA, INDC(NDS)-0833, 2021). A site's number counts its element's sites in the structure's order.", "Spin–orbit coupling is left out, which can move the gradients at and beside Sn. In our tests it moved some heavy elements' by next to nothing, and Bi's in Bi₂Se₃ by over half."], "caution": "Some of these results are doubtful; see the notes after them.", "values": {"sites": {"Sr1": {"Vzz_1e21_V_per_m2": 1.47, "asymmetry": 0.12, "isotope": "87Sr", "quadrupole_coupling_size_MHz": 10.9, "highest_NQR_line_MHz": 1.81}, "Sr2": {"Vzz_1e21_V_per_m2": 0.51, "asymmetry": 0.78, "isotope": "87Sr", "quadrupole_coupling_size_MHz": 3.77, "highest_NQR_line_MHz": 0.595}, "Zn1": {"Vzz_1e21_V_per_m2": 10.2, "asymmetry": 0.19, "Vzz_axis": "along a", "isotope": "67Zn", "quadrupole_coupling_size_MHz": 30.0, "highest_NQR_line_MHz": 8.94}, "Zn2": {"Vzz_1e21_V_per_m2": 7.88, "asymmetry": 0.18, "Vzz_axis": "along a", "isotope": "67Zn", "quadrupole_coupling_size_MHz": 23.2, "highest_NQR_line_MHz": 6.92}, "Sn": {"Vzz_1e21_V_per_m2": null}}}, "structure": {"cell": {"a": 8.566, "b": 9.287, "c": 15.93}, "sites": [["Sr", "8f", 0.25, 0.25, 0.25], ["Sr", "8g", 0.239, 0, 0], ["Zn", "8i", 0, 0, 0.163], ["Zn", "16m", 0, 0.2459, 0.0801], ["Sn", "8i", 0, 0, 0.3357]], "relaxed_in": "r²SCAN", "starting_structure": "a calculated one from the Alexandria database"}, "ground_state": {"method": "r²SCAN", "program": "dft", "energy_above_hull_meV_per_atom": 63, "magnetic_order": "none"}, "notes_on_the_results": {"notes": ["In 10²¹ V/m², Vzz comes out as −0.4 (asymmetry 0.09) at Sn. That isn't given as a value, since it changes much with the k-points.", "At Sr1 and Sr2, a coarser mesh of k-points may change the gradient by up to a quarter, or by 0.04 × 10²¹ V/m² where it is small."]}, "run_times": {"this_property": ["r²SCAN single point with electric field gradients, 2 runs (12 atoms): 16 s (288 k-points) and 20 s (600 k-points) on 16 vCPUs (AMD EPYC)."]}}